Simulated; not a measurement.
{"formula": "MgGeO3", "space_group": "C2/c", "property": "point defect", "of": {"defect": "interstitial Ge"}, "method": {"name": "HSE06 supercell at one k-point, with the atoms held where r²SCAN left them after a search in PBEsol, and corrected for its size", "program": "VASP 6.6.1, with our DFT code for the band gap and the permittivities, and pydefect 0.10.1 for the correction", "known_error": "This sort of defect wasn't checked systematically, but donors' levels deeper than 0.1 eV were 0.3 eV from measured ones on average, and anion vacancies' 0.5 eV."}, "notes": ["Charges from +4 to 0 were calculated, in a supercell of 80 atoms whose images lie 10.0 Å apart. There, at one mean-value k-point, away from Γ, VASP relaxed 19 defect structures with PBEsol, and then, with r²SCAN, the best at each charge that the defect held. A relaxation stops, often at its first step in the second functional, once it is predicted to gain under 4 meV more in the first or 8 meV in the second, and that gain is counted. One that runs out of steps may have up to 50 meV left. The size correction (after Kumagai and Oba) uses a static permittivity of 7.5 to 9.0 by axis.", "Only its likeliest places were calculated, so a lower one may have been missed. Only the nearest neighbours are listed, so longer bonds may be left out.", "The remaining notes are on the crystal's structure and ground state.", "The gap in r²SCAN is typically 20 to 30% too narrow, by our tests."], "caution": "Some of these results are doubtful; see the notes after them.", "values": {"host_band_gap_eV": 4.59, "stable_charges": [4, 2, 0], "further_charges_may_be_stable": true, "transition_levels": [{"charges": "+4/+2", "above_valence_band_eV": 1.77, "below_conduction_band_eV": 2.82}, {"charges": "+2/0", "above_valence_band_eV": 3.12, "below_conduction_band_eV": 1.47}]}, "structure": {"cell": {"a": 9.604, "b": 8.931, "c": 5.163, "beta": 100.84}, "sites": [["Mg", "4e", 0, 0.0926, 0.25], ["Mg", "4e", 0, 0.7305, 0.25], ["Ge", "8f", 0.1997, 0.4052, 0.29], ["O", "8f", 0.116, 0.0904, 0.6309], ["O", "8f", 0.1172, 0.2566, 0.1182], ["O", "8f", 0.1389, 0.4302, 0.5981]], "relaxed_in": "r²SCAN", "starting_structure": "a measured one from the Crystallography Open Database"}, "ground_state": {"method": "r²SCAN", "program": "our DFT code", "energy_above_hull_meV_per_atom": 0, "magnetic_order": "none"}, "notes_on_the_results": {"notes": ["VASP then ran HSE06 on five of the defect's structures and on the perfect cell, with the atoms held. Those are the states that were stable in r²SCAN or might become so, and the hybrid hasn't tested any other charge. The valence-band top is the perfect cell's highest level, moved by r²SCAN's step from its k-point to the true top, and the gap of 4.6 eV is HSE06's by our DFT code.", "As the Fermi level rises through the gap, the defect's charge goes from +4 to +2, then 0. (+4/+2) lies 1.77 eV above the valence-band top and 2.82 eV below the conduction-band bottom. It takes more than one electron at once (negative U), and there the charge +3 lies 0.35 eV higher. (+2/0) lies 3.12 eV above the valence-band top and 1.47 eV below the conduction-band bottom. It takes more than one electron at once (negative U), and there the charge +1 lies 0.29 eV higher. No negative state was found to be stable in the gap.", "Counting from the valence-band top, the study from r²SCAN's energies, in the same gap, has (+4/+2) at 1.74 eV; (+2/0) at 3.07 eV.", "At a charge of +2, it has 3 O at 1.76 to 1.90 Å, and one Ge atom has moved 1.4 Å away from it. At a charge of 0, it has 3 O at 1.83 to 1.91 Å, and one Ge atom has moved 1.6 Å away from it. At a charge of +4, it has 6 O at 1.85 to 2.08 Å, and 2 Ge atoms have moved 1.2 Å away from it.", "No run was made at a negative charge, since the search stops where PBEsol shows no level of the defect's own for more electrons, so such a state isn't ruled out.", "HSE06 often makes so wide a gap too narrow, by a few tenths of an eV or, in the widest, by over 2 eV, so levels may lie further from one edge or both than is given, and one just inside the true gap may be missed."]}, "run_times": {"this_property": ["Our DFT code, r²SCAN single point (20 atoms, 48 k-points): 9 s on 4 vCPUs (AMD EPYC).", "Our DFT code, HSE06 single point with band energies (20 atoms, 30 k-points, bands at 1 k-point): 48 s on 16 vCPUs (AMD EPYC).", "Our DFT code, r²SCAN single point with band energies (20 atoms, 90 k-points, bands at 4 k-points): 15 s on 4 vCPUs (AMD EPYC).", "Our DFT code, r²SCAN DFPT Γ-point phonons, permittivity and Born charges with their ground state (20 atoms, 48 k-points, further k-points of its own for the field's response): 42 s on 16 vCPUs (AMD EPYC).", "pydefect, finite-size charge corrections, 22 runs: 1 to 3 s each on 4 vCPUs, summing to 44 s.", "Its runs, timed or not, include those on the perfect crystal, and the semilocal search for the defect's structures."]}}